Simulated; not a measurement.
{"step": "CCHCC* → CCHC* + C*", "face": "HfSi(210)", "about": "Part of a network of reactions for the thermal atomic layer deposition of HfSi on itself. The slab was cut from the crystal at rev-vdW-DF2's lattice (a = 6.878, b = 3.778, c = 5.234 Å), and is 6.0 Å thick, with its lowest 42% of atoms held and Si outermost. In rev-vdW-DF2 it had the lowest surface energy of 39 endings of 9 low-index faces that aren't polar, each in its smallest cell, at chemical potentials midway between those of the film's equilibria with its two neighbouring solids. In rev-vdW-DF2's tests of this slab with Cl, CO and an adatom, a finer k-mesh than the energies' moved an energy of adsorption by up to 0.004 eV (0.2%), a wider cell (where the site was the same) by 0.009 eV (0.5%), and more held layers by 0.07 eV (4.1%), where the percentages are of those energies' mean size.", "method": "Plane-wave PAW DFT in our DFT code. rev-vdW-DF2 made the structures and vibrations, from starts that learned potentials proposed, and r²SCAN+rVV10, optB88-vdW and RPBE are single points on those structures. optB88-vdW is close kin to rev-vdW-DF2, so their agreement shows little, and RPBE has no dispersion, so it binds large fragments too weakly. A star marks what is adsorbed. Each fragment is alone in its cell on a clean face, where a film that grows is crowded and rough. Energies are electronic, with no zero-point energy unless they say so. The slab is Hf24Si24, with its lowest 20 atoms held, in a cell of 1.07 nm² by 22.5 Å, with a dipole correction. Its k-mesh is 2×2 shifted for structures and 3×3 for energies, which are extrapolated from a Gaussian smearing of 0.2 eV. Each energy had a search for lower electronic states. rev-vdW-DF2's also tested for a magnet, and the other methods have spin only where it found one. Wavenumbers are with the slab held still, so by the reduced mass the stretch of a bond to one of its atoms is too low, by up to about half where that atom is much the lighter. Reactants and products are each at their lowest found, and apart, from runs that aren't among those timed here. Atoms count as bonded within 1.22 times the sum of their covalent radii plus 0.1 Å, and hollows of different stacking aren't told apart.", "search": "The learned potential PET-MAD began 18 scans and 40 guesses with the bonds half made, and refined the lowest, which it also tried at 24 other places. Another learned potential climbed from 32 copies of the lowest tops. DFT tried 1 of the lowest paths, and a lower one may exist. Moves between sites and conformers are taken to be faster than the step. One calculator jumped between all these structures, which is the likely cause of any warning on its trajectory's energy.", "known_errors": ["Against 15 barriers of small molecules on Ru, Rh, Ir and NiAl, derived from measurements (three are those of functionals that match molecular beams, one of them RPBE), the mean absolute error was 0.41 eV (46% of the mean size) in rev-vdW-DF2, 0.50 (55%) in r²SCAN+rVV10, 0.35 (39%) in optB88-vdW and 0.16 (18%) in RPBE. On average rev-vdW-DF2 put the 7 from the gas 0.56 eV (77%) too low, the 5 splittings on the surface 0.29 eV (31%) too low and the 3 recombinations 0.28 eV (22%) too high. In rev-vdW-DF2, 29 differences between them of over 0.2 eV (0.87 on average) were 58% off, and 86% had the right sign. So rev-vdW-DF2 missed our pass mark (0.2 eV and 25%, with differences under 50% off and 85% right in sign). RPBE met it. Trends between faces are barely tested. No measured case had a halogen, a precursor or a large ligand, or was on Mo or a silicide.", "A random 162 steps were searched again on PET-MAD alone, about three times as hard and from another seed. In rev-vdW-DF2 its top was over 0.1 eV lower (about 14% of a typical barrier) in 24, and that much higher in 11. Only 10 of the lower ones were converged saddles that lead to the products, and those were at most 0.5 eV lower.", "As a test of the program alone, VASP made r²SCAN+rVV10 single points on the same structures for 1099 steps of smaller fragments without spin. Its barriers differed from our DFT code's by a mean 0.004 eV (0.6% of their mean size), and by at most 0.03."], "outcome": "The top is a saddle that was converged on DFT's forces, with a negative curvature along its mode. DFT relaxations from its two sides gave the structures before and after it. Those could stop at 0.05 eV/Å, so either may be a shelf and no true minimum.", "top_above_the_reactants_eV": {"rev-vdW-DF2": 1.27, "r²SCAN+rVV10": 1.33, "optB88-vdW": 1.26, "RPBE": 1.3, "range": "0.07 eV, 5% of their mean size (0.07 eV without RPBE)"}, "reaction_energy_eV": {"rev-vdW-DF2": 0.29, "r²SCAN+rVV10": 0.38, "optB88-vdW": 0.2, "RPBE": 0.38, "range": "0.18 eV, 58% of their mean size (0.18 eV without RPBE)", "signs": "agree"}, "rates": {"about": "By transition-state theory, at kT/h over the highest in free energy of the top and the two sides, with no tunnelling, diffusion or count of equivalent paths. Where two fragments meet, a constant is per site, and is to be multiplied by both coverages. The adsorbate's atoms vibrate harmonically on a rigid slab, with imaginary modes and those under 50 cm⁻¹ raised to that, which understates the entropy of what is loosely bound.", "°C": [200, 300, 400], "forward": {"rev-vdW-DF2_zero_point_change_to_the_top_eV": -0.06, "rev-vdW-DF2_prefactor_over_the_top_at_300_°C_per_s": "8.5e+12", "log10_rate_constant_per_s": {"rev-vdW-DF2": [0.0, 2.3, 3.9], "r²SCAN+rVV10": [-0.7, 1.7, 3.4], "optB88-vdW": [0.1, 2.4, 4.0], "RPBE": [-0.3, 2.1, 3.7], "range": [0.8, 0.7, 0.6], "range_without_RPBE": [0.8, 0.7, 0.6]}}, "backward": {"rev-vdW-DF2_zero_point_change_to_the_top_eV": -0.03, "rev-vdW-DF2_prefactor_over_the_top_at_300_°C_per_s": "7.5e+12", "log10_rate_constant_per_s": {"rev-vdW-DF2": [2.8, 4.6, 5.8], "r²SCAN+rVV10": [3.0, 4.8, 6.0], "optB88-vdW": [2.0, 3.9, 5.3], "RPBE": [3.4, 5.1, 6.3], "range": [1.4, 1.2, 1.0], "range_without_RPBE": [1.0, 0.9, 0.7]}}}, "in_rev-vdW-DF2": {"apart": {"CCHCC*": "C to 2 Hf and 1 Si (×2); C to 2 Hf; C to 1 Hf", "C*": "C to 4 Hf and 1 Si", "CCHC*": "C to 2 Hf and 1 Si (×2); C to 1 Hf"}, "along_the_path": {"before": {"eV_against_the_top_on_the_structures_mesh": -1.02, "parting_C1–C2_Å": 1.39, "bonded": "C to 2 Hf and 1 Si (×3); C to 1 Hf"}, "top": {"eV_against_the_top_on_the_structures_mesh": 0.0, "parting_C1–C2_Å": 2.26, "bonded": "C to 2 Hf and 1 Si (×3); C to 1 Hf"}, "after": {"eV_against_the_top_on_the_structures_mesh": -0.3, "parting_C1–C2_Å": 3.27, "bonded": "C to 2 Hf and 2 Si; C to 2 Hf and 1 Si (×2); C to 1 Hf"}}, "at_the_top": {"bonds_to_the_slab_Å": {"C1–Si(s)": [1.88], "C1–Hf(s)": [2.14, 2.24], "C2–Hf(s)": [2.14, 2.39], "C2–Si(s)": [2.17], "C3–Hf(s)": [2.42], "C5–Si(s)": [1.88], "C5–Hf(s)": [2.21, 2.41]}, "own_bonds_Å": {"C2–C3": 1.42, "C3–H4": 1.1, "C3–C5": 1.43}, "bader_charge_e": -3.9, "bader_charges_e": {"C1": -1.59, "C2": -0.91, "C3": -0.11, "H4": 0.05, "C5": -1.34}, "work_function_eV": {"clean": 4.4, "with_it": 4.64}, "d_band_centre_of_the_bonded_atoms_when_clean_eV": 1.41, "largest_move_of_a_slab_atom_Å": 0.34, "wavenumbers_cm-1": "171i 253 323 363 415 417 486 510 564 669 808 1142 1156 1265 2957", "structure_Å": "C1 0.00 0.00 0.43; C2 -2.17 0.52 0.79; C3 -3.03 -0.41 1.44; H4 -3.57 -0.04 2.32; C5 -3.35 -1.70 0.90; Si(s) -1.19 -0.19 -1.01; Hf(s) 1.33 1.12 -0.81; Hf(s) 0.70 -1.99 -0.31; Hf(s) -3.83 -0.09 -0.82; Hf(s) -1.60 2.31 -0.23; Hf(s) -4.39 -3.25 -0.27; Si(s) -1.89 -2.44 -0.03"}}, "notes_on_the_results": {"doubts": ["C* moves an atom of the slab by 0.99 Å, so it doesn't simply lie on the face as that was cut."]}, "run_times": ["a search for a fragment's poses with the learned potential PET-MAD (53 atoms): 238 s on 16 vCPUs (Intel Xeon).", "a search for a step's saddles with the learned potential PET-MAD (53 atoms): 504 s on 16 vCPUs (Intel Xeon).", "rev-vdW-DF2 search for a saddle and its ends in our DFT code, with the learned potential PET-MAD choosing the steps (53 atoms): 287 s on 16 vCPUs (Intel Xeon).", "rev-vdW-DF2 relaxation of a slab in our DFT code (48 atoms): 69 s on 16 vCPUs (Intel Xeon).", "rev-vdW-DF2 single point on a slab in our DFT code, with a search for lower electronic states, 3 runs (48 to 53 atoms): 25 to 248 s each on 16 vCPUs (Intel Xeon).", "r²SCAN+rVV10 single point on a slab in our DFT code, with a search for lower electronic states, 2 runs (48 to 53 atoms): 90 to 212 s each on 16 vCPUs (AMD EPYC, Intel Xeon).", "optB88-vdW single point on a slab in our DFT code, with a search for lower electronic states, 2 runs (48 to 53 atoms): 49 to 50 s each on 16 vCPUs (AMD EPYC).", "RPBE single point on a slab in our DFT code, with a search for lower electronic states, 2 runs (48 to 53 atoms): 24 to 60 s each on 16 vCPUs (AMD EPYC).", "searches for saddles and their ends with a learned potential, and not DFT (53 atoms): 18 s on one shared H100.", "rev-vdW-DF2 force constants of an adsorbate by finite differences in our DFT code (53 atoms): 711 s on 16 vCPUs (Intel Xeon)."]}